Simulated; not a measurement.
{"series": "Reduction of W(VI) with n × chloride, at a net charge of −1, to W(V), with no proton", "what_changes": "the number of ligands, n", "about": "These values are gathered from the members' own records, and the series may have further members that aren't given here. A pair of members is compared in the methods that have both. The methods disagree on it if two put it in opposite orders, each by more than any stated margin, and it's otherwise too close to tell if one is within that margin. Signs are counted likewise. A percentage is null where the mean size is within the margin. Agreement between methods doesn't show that they're right.", "quantities": [{"quantity": "standard potential against the hydrogen electrode, in V, with 12 outer waters", "methods_and_checks": ["Single points in def2-TZVPD and SMD water, with any CCSD(T) in a local approximation (DLPNO) and near its basis limit, on B3LYP-D4's structures and vibrations of the lowest forms that a learned potential proposed, at 25 °C. Any CCSD(T) has ωB97M-V's outer waters. All methods share their arrangements, which scatter by about 6 kJ/mol a solute, so small differences between members may be chance. Against 76 potentials that were measured, or follow from measured constants, ωB97M-V's values with 12 outer waters were 0.20 V off on average (34% of their mean size), with a mean error of +0.12. The other methods' average misses were: PBE0-D3(BJ) 0.19, r²SCAN-D4 0.31, CCSD(T) 0.08 (on 12). Between like-charged cases that differ only in the ion or the ligand, the 104 changes were off by 35% of their measured mean size, and 96% of the 83 of 0.2 V or more had the right sign. Within one oxidation state, the 46 changes were off by 14% of their measured mean size, and 100% of the 35 of 0.2 V or more had the right sign. The check of ωB97M-V, whose marks were 0.3 V, 50% and 85%, was passed."], "members": [{"member": "n = 1", "note": "[WO₂Cl(OH)₂(H₂O)]⁻ + e⁻ ⇌ [WOCl(OH)₄]²⁻.", "ωB97M-V": -0.87, "PBE0-D3(BJ)": -0.92, "r²SCAN-D4": -1.2}, {"member": "n = 2", "note": "[WO₂Cl₂(OH)(H₂O)]⁻ + e⁻ ⇌ [WOCl₂(OH)₃]²⁻.", "ωB97M-V": -0.5, "PBE0-D3(BJ)": -0.54, "r²SCAN-D4": -0.73}], "agreement": {"margin": 0.05, "all methods": {"on_each_member's_sign": {"agree": 2, "disagree": 0}, "on_each_pair's_order": {"agree": 1, "disagree": 0}}, "PBE0-D3(BJ) against ωB97M-V": {"on_each_member's_sign": {"agree": 2, "disagree": 0}, "on_each_pair's_order": {"agree": 1, "disagree": 0}, "mean_difference": -0.045, "mean_absolute_difference_as_percent_of_the_mean_size": 6.6, "mean_absolute_difference_in_changes_between_members_as_percent_of_their_mean_size": 2.7}, "r²SCAN-D4 against ωB97M-V": {"on_each_member's_sign": {"agree": 2, "disagree": 0}, "on_each_pair's_order": {"agree": 1, "disagree": 0}, "mean_difference": -0.28, "mean_absolute_difference_as_percent_of_the_mean_size": 40.9, "mean_absolute_difference_in_changes_between_members_as_percent_of_their_mean_size": 27.0}}}, {"quantity": "standard potential against the hydrogen electrode, in V, with no outer waters", "methods_and_checks": ["Single points in def2-TZVPD and SMD water, with any CCSD(T) in a local approximation (DLPNO) and near its basis limit, on B3LYP-D4's structures and vibrations of the lowest forms that a learned potential proposed, at 25 °C. Each species' form was chosen by ωB97M-V, allowing for outer waters, and so needn't be its lowest without them, or in another method. Against 76 potentials that were measured, or follow from measured constants, ωB97M-V's values with no outer waters were 0.47 V off on average (83% of their mean size), with a mean error of +0.43. The other methods' average misses were: PBE0-D3(BJ) 0.36, r²SCAN-D4 0.27, LC-ωPBE-D3(BJ) 0.44, CCSD(T) 0.29 (on 12). Between like-charged cases that differ only in the ion or the ligand, the 104 changes were off by 29% of their measured mean size, and 99% of the 83 of 0.2 V or more had the right sign. Within one oxidation state, the 46 changes were off by 18% of their measured mean size, and 100% of the 35 of 0.2 V or more had the right sign. The check of ωB97M-V, whose marks were 0.3 V, 50% and 85%, was missed."], "members": [{"member": "n = 1", "note": "[WO₂Cl(OH)₂(H₂O)]⁻ + e⁻ ⇌ [WOCl(OH)₄]²⁻.", "ωB97M-V": -1.09, "PBE0-D3(BJ)": -1.39, "r²SCAN-D4": -1.59, "LC-ωPBE-D3(BJ)": -1.19}, {"member": "n = 2", "note": "[WO₂Cl₂(OH)(H₂O)]⁻ + e⁻ ⇌ [WOCl₂(OH)₃]²⁻.", "ωB97M-V": -0.63, "PBE0-D3(BJ)": -0.91, "r²SCAN-D4": -1.09, "LC-ωPBE-D3(BJ)": -0.72}], "agreement": {"margin": 0.05, "all methods": {"on_each_member's_sign": {"agree": 2, "disagree": 0}, "on_each_pair's_order": {"agree": 1, "disagree": 0}}, "PBE0-D3(BJ) against ωB97M-V": {"on_each_member's_sign": {"agree": 2, "disagree": 0}, "on_each_pair's_order": {"agree": 1, "disagree": 0}, "mean_difference": -0.29, "mean_absolute_difference_as_percent_of_the_mean_size": 33.7, "mean_absolute_difference_in_changes_between_members_as_percent_of_their_mean_size": 4.3}, "r²SCAN-D4 against ωB97M-V": {"on_each_member's_sign": {"agree": 2, "disagree": 0}, "on_each_pair's_order": {"agree": 1, "disagree": 0}, "mean_difference": -0.48, "mean_absolute_difference_as_percent_of_the_mean_size": 55.8, "mean_absolute_difference_in_changes_between_members_as_percent_of_their_mean_size": 8.7}, "LC-ωPBE-D3(BJ) against ωB97M-V": {"on_each_member's_sign": {"agree": 2, "disagree": 0}, "on_each_pair's_order": {"agree": 1, "disagree": 0}, "mean_difference": -0.095, "mean_absolute_difference_as_percent_of_the_mean_size": 11.0, "mean_absolute_difference_in_changes_between_members_as_percent_of_their_mean_size": 2.2}}}]}